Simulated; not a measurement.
{"fragment": "Al(C2H5)3", "formula": "AlC6H15", "face": "IrAl(110)", "about": "Part of a network of reactions for the thermal atomic layer deposition of IrAl on itself. The slab was cut from the crystal at rev-vdW-DF2's lattice (a = 3.006 Å), and is 6.5 Å thick, with its lowest 50% of atoms held and Al and Ir outermost. In rev-vdW-DF2 it had the lowest surface energy, by only 1 to 3%, of 8 endings of 5 low-index faces that aren't polar, each in its smallest cell, at chemical potentials midway between those of the film's equilibria with its two neighbouring solids. In rev-vdW-DF2's tests of this slab with Cl, CO and an adatom, a finer k-mesh than the energies' moved an energy of adsorption by up to 0.04 eV (2.2%), a wider cell (where the site was the same) by 0.02 eV (1.0%), and more held layers by 0.08 eV (4.1%), where the percentages are of those energies' mean size.", "method": "Plane-wave PAW DFT. rev-vdW-DF2 made the structures and vibrations, from starts that learned potentials proposed, and r²SCAN+rVV10, optB88-vdW and RPBE are single points on those structures. optB88-vdW is close kin to rev-vdW-DF2, so their agreement shows little, and RPBE has no dispersion, so it binds large fragments too weakly. A star marks what is adsorbed. Each fragment is alone in its cell on a clean face, where a film that grows is crowded and rough. Energies are electronic, with no zero-point energy unless they say so. The slab is Al32Ir32, with its lowest 32 atoms held, in a cell of 1.02 nm² by 25 Å, with a dipole correction. Its k-mesh is 2×2 shifted for structures and 3×3 for energies, which are extrapolated from a Gaussian smearing of 0.2 eV. Each energy had a search for lower electronic states. rev-vdW-DF2's also tested for a magnet, and the other methods have spin only where it found one. Free molecules and solids were relaxed in rev-vdW-DF2 too, in cells and meshes of their own, and each method has one cutoff for them and the slab. Atoms count as bonded within 1.22 times the sum of their covalent radii plus 0.1 Å, and hollows of different stacking aren't told apart. Wavenumbers are with the slab held still, so by the reduced mass the stretch of a bond to one of its atoms is too low, by up to about half where that atom is much the lighter.", "search": "The learned potential PET-MAD relaxed 112 starts, which were made by bringing the free molecule down onto the face, and as that could put its centre on the slab, 72 more that were docked. It then tried 96 changes to the lowest. Another learned potential relaxed 144 more starts. DFT relaxed 5 of the proposed structures.", "known_errors": ["Against 9 binding energies of H, O and small molecules on Ru, Rh and Ir, derived from measurements, the mean absolute error was 0.33 eV (29% of the mean size) in rev-vdW-DF2, 0.49 (43%) in r²SCAN+rVV10, 0.33 (29%) in optB88-vdW and 0.29 (25%) in RPBE. In rev-vdW-DF2, all of them were too strong. RPBE's error is mostly that of NH₃ and two alkanes, which it binds too weakly or not at all. In rev-vdW-DF2, 7 differences between them of over 0.2 eV (0.61 on average) were 25% off, and 100% had the right sign. So rev-vdW-DF2 missed our pass mark (0.2 eV and 25%, with differences under 50% off and 85% right in sign). Trends between faces are barely tested. No measured case had a halogen, a precursor or a large ligand, or was on Mo or a compound.", "In all 26 whole reactions that were checked against tabulated enthalpies (of metal halides, carbonyls and RuO₄), all four methods put the way from the gaseous precursor to the film too far uphill, by a mean 1.6 to 1.9 eV a molecule (47% to 57% of the mean size). Their spread doesn't show this error, and how it's shared among the steps is unknown.", "A random 75 early fragments were searched again, about three times as hard and from another seed. In rev-vdW-DF2 that found a state over 0.1 eV lower (3% of a mean formation energy) in 6 of them, by at most 0.8 eV. The larger ones among them had had about 50 to 65 starts on PET-MAD, where later ones have 112."], "first_starts_that_became_something_else_on_PET-MAD": {"Al(C2H5)2* + C2H5*": 25}, "adsorption_energy_eV": {"reaction": "Al(C2H5)3(g) → Al(C2H5)3*", "rev-vdW-DF2": -2.06, "r²SCAN+rVV10": -2.34, "optB88-vdW": -2.05, "RPBE": -0.58, "range": "1.76 eV, 100% of their mean size (0.29 eV without RPBE)", "signs": "agree"}, "formation_energy_eV": {"reaction": "Al(solid) + 6 CH4(g) → Al(C2H5)3* + 4.5 H2(g)", "rev-vdW-DF2": 2.34, "r²SCAN+rVV10": 2.54, "optB88-vdW": 2.15, "RPBE": 4.38, "range": "2.23 eV, 78% of their mean size (0.39 eV without RPBE)", "signs": "agree"}, "desorption": {"about": "Whole, by detailed balance with an ideal gas, assuming that every collision sticks with no barrier, on 15 sites a nm². It may react sooner. The adsorbate's atoms vibrate harmonically on a rigid slab, with imaginary modes and those under 50 cm⁻¹ raised to that, which understates the entropy of what is loosely bound.", "°C": [200, 300, 400], "rev-vdW-DF2_zero_point_change_on_adsorbing_eV": 0.04, "free_energy_of_adsorption_at_10_Pa_eV": {"rev-vdW-DF2": [-0.59, -0.29, 0.0], "r²SCAN+rVV10": [-0.87, -0.57, -0.28], "optB88-vdW": [-0.58, -0.28, 0.02]}, "log10_rate_constant_per_s": {"rev-vdW-DF2": [-2.4, 1.3, 3.8], "r²SCAN+rVV10": [-5.4, -1.2, 1.7], "optB88-vdW": [-2.2, 1.4, 3.9], "range": [3.2, 2.6, 2.2]}, "unbound_at_this_structure_or_too_weakly_bound_for_a_rate_in": ["RPBE"]}, "in_rev-vdW-DF2": {"bonded": "Al to 1 Al and 2 Ir; C to 1 Ir", "bonds_to_the_slab_Å": {"Al1–Ir(s)": [2.51, 2.91], "Al1–Al(s)": [2.91], "C2–Ir(s)": [2.21]}, "own_bonds_Å": {"C2–C5": 1.53, "Al1–C9": 2.0, "C9–C12": 1.54, "Al1–C16": 2.03, "C16–C19": 1.53}, "bader_charge_e": 0.4, "bader_charges_e": {"Al1": 2.13, "C2": -0.19, "C5": 0.01, "C9": -0.62, "C12": 0.03, "C16": -0.66, "C19": 0.03}, "work_function_eV": {"clean": 5.22, "with_it": 4.79}, "d_band_centre_of_the_bonded_atoms_when_clean_eV": -1.69, "largest_move_of_a_slab_atom_Å": 0.28, "wavenumbers_cm-1": "32 41 43 64 82 97 117 132 139 155 194 210 217 229 237 269 286 307 417 495 542 587 626 650 880 896 916 932 938 956 972 987 993 1151 1159 1176 1196 1206 1212 1356 1357 1360 1380 1385 1415 1429 1433 1437 1446 1447 1451 2837 2846 2879 2888 2896 2907 2910 2931 2935 2939 2957 2959 2970 2973 3000", "poses_and_their_eV_above_it_on_the_structures_mesh": [["Al to 1 Al and 2 Ir; C to 1 Ir", 0.0], ["Al to 1 Al and 2 Ir; C to 1 Ir (×2)", 0.1], ["Al to 1 Al and 2 Ir; C to 1 Ir (×2)", 0.16]], "structure_Å": "Al1 0.00 0.00 2.08; C2 -1.16 -2.33 2.17; H3 -2.18 -2.73 2.27; H4 -1.22 -1.46 2.85; C5 -0.20 -3.35 2.80; H6 -0.37 -3.42 3.89; H7 0.86 -3.12 2.64; H8 -0.38 -4.37 2.40; C9 1.47 -0.51 3.33; H10 1.01 -0.97 4.23; H11 2.14 -1.28 2.90; C12 2.31 0.70 3.75; H13 1.69 1.48 4.23; H14 3.11 0.43 4.46; H15 2.80 1.18 2.89; C16 -1.45 1.10 2.98; H17 -1.88 1.87 2.30; H18 -0.82 1.68 3.68; C19 -2.59 0.42 3.74; H20 -3.21 1.15 4.28; H21 -3.27 -0.12 3.05; H22 -2.23 -0.31 4.48; Al(s) -1.86 0.71 -0.05; Ir(s) -0.99 -1.81 0.03; Ir(s) 0.78 0.71 -0.19"}, "doubts": ["Some of these results are doubtful; see the notes after them."], "notes_on_the_results": {"doubts": ["It is 0.10 eV higher in rev-vdW-DF2 in the lowest pose found with no bond past the usual limit.", "In DFT 1 of its 5 starts didn't stay whole, and the lowest of those became Al(C2H5)2* + C2H5*, so this minimum may be a high and short-lived one, whose energy is no guide to how strongly the face binds it."]}, "run_times": ["a search for a fragment's poses with the learned potential PET-MAD (86 atoms): 1,029 s on 16 vCPUs (AMD EPYC).", "relaxations with a learned potential, and not DFT (86 atoms): 43 s on one shared H100.", "rev-vdW-DF2 relaxation of a slab, 6 runs (64 to 86 atoms): 18 to 305 s each on 16 vCPUs (AMD EPYC, Intel Xeon).", "rev-vdW-DF2 single point on a slab, with a search for lower electronic states, 3 runs (64 to 86 atoms): 13 to 162 s each on 16 vCPUs (AMD EPYC).", "r²SCAN+rVV10 single point on a slab, with a search for lower electronic states, 2 runs (64 to 86 atoms): 79 to 235 s each on 16 vCPUs (AMD EPYC, Intel Xeon).", "optB88-vdW single point on a slab, with a search for lower electronic states, 2 runs (64 to 86 atoms): 30 to 38 s each on 16 vCPUs (AMD EPYC).", "RPBE single point on a slab, with a search for lower electronic states, 2 runs (64 to 86 atoms): 19 to 99 s each on 16 vCPUs (AMD EPYC, Intel Xeon).", "rev-vdW-DF2 force constants of an adsorbate by finite differences in the DFT code, 4 runs (86 atoms): 297 to 430 s each on 16 vCPUs (AMD EPYC)."]}